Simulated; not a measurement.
{"formula": "Cu2HgSnSeS3", "space_group": "Cm", "property": "point defect", "of": {"defect": "Al on Sn's site"}, "method": {"name": "HSE06 supercell at one k-point, with the atoms held where r²SCAN left them after a search in PBEsol, and corrected for its size", "program": "VASP 6.6.1, with our DFT code for the band gap and the permittivities, and pydefect 0.10.1 for the correction", "known_error": "Only two deep acceptors' levels were checked, which were 0.06 and 0.13 eV deeper than measured; those tests had no host whose gap r²SCAN closes."}, "notes": ["Charges from +1 to −1 were calculated, in a supercell of 48 atoms whose images lie 10.5 Å apart. There, at one mean-value k-point, away from Γ, VASP relaxed eight defect structures with PBEsol, and then, with r²SCAN, the best at each charge that the defect held. A relaxation stops, often at its first step in the second functional, once it is predicted to gain under 4 meV more in the first or 8 meV in the second, and that gain is counted. One that runs out of steps may have up to 50 meV left. The size correction (after Kumagai and Oba) uses a static permittivity of 14.2 to 17.0 by axis, from our DFT code's perturbation theory with r²SCAN. That functional gives this crystal next to no gap, so the permittivity is a rough one, from a coarse k-mesh that avoids the points of high symmetry.", "A shallow level's depth isn't the hybrid's own, since the model takes its mass and permittivity from the study in r²SCAN.", "The remaining notes are on the crystal's structure and ground state.", "r²SCAN puts Cu's and Ag's filled d levels too high, so such a compound's gap is typically 0.6 to 1.1 eV too narrow, and can close."], "caution": "Some of these results are doubtful; see the notes after them.", "values": {"host_band_gap_eV": 0.62, "stable_charges": [0, -1], "transition_levels": [{"charges": "0/-1", "above_valence_band_eV": 0.05, "below_conduction_band_eV": 0.57, "kind": "shallow acceptor"}]}, "structure": {"cell": {"a": 7.993, "b": 7.996, "c": 6.811, "beta": 125.59}, "sites": [["Cu", "4b", 0, 0.2354, 0], ["Hg", "2a", 0.4927, 0, 0.4815], ["Sn", "2a", 0.9855, 0, 0.4834], ["Se", "2a", 0.3779, 0, 0.7762], ["S", "2a", 0.8892, 0, 0.7654], ["S", "4b", 0.351, 0.2607, 0.2053]], "relaxed_in": "r²SCAN", "starting_structure": "a calculated one from the Open Quantum Materials Database"}, "ground_state": {"method": "r²SCAN", "program": "our DFT code", "energy_above_hull_meV_per_atom": 26, "magnetic_order": "none"}, "notes_on_the_results": {"notes": ["VASP then ran HSE06 on two of the defect's structures and on the perfect cell, with the atoms held. Those are the states that were stable in r²SCAN or might become so, and the hybrid hasn't tested any other charge. The valence-band top is the perfect cell's highest level, moved by r²SCAN's step from its k-point to the true top, and the gap of 0.6 eV is HSE06's by our DFT code. Spin–orbit coupling is left out, and may narrow that gap by up to a few tenths of an eV.", "As the Fermi level rises through the gap, the defect's charge goes from 0 to −1. (0/−1) is shallow: no deeper state of its hole was found, and a hydrogen-like model with a calculated band mass of 0.96 free-electron masses binds it by roughly 0.051 eV. No positive state was found to be stable in the gap.", "Counting from the valence-band top, the study from r²SCAN's energies, in the same gap, has (0/−1) shallow, about 0.051 eV from the valence-band top by a hydrogen-like model.", "At a charge of −1, it has 3 S at 2.27 Å and 1 Se at 2.40 Å, where Sn had 3 S at 2.45 Å and 1 Se at 2.56 Å.", "In HSE06 some of the charge is in a band at a charge of 0, so that state is left out.", "These further numbers aren't settled. A state at a charge of 0 isn't counted, since some of the charge is in a band. If it is counted, then by HSE06's own states, at 0 and −1, (0/−1) lies 0.13 eV above the valence-band top. The energy of so spread a hole depends on the cell. At its one k-point, the perfect crystal's highest filled level lies 0.14 eV below the valence-band top, and the hole gains up to 0.12 eV by exchange with itself.", "With so narrow a gap in r²SCAN the bands are far from parabolic, so the band mass is rough, and so is a shallow level's depth. Only the nearest neighbours are listed, so longer bonds may be left out.", "In r²SCAN the crystal's bands meet or nearly do, so its step to the valence-band top is rough."]}, "run_times": {"this_property": ["Our DFT code, r²SCAN single point (8 atoms, 60 k-points): 6 s on 4 vCPUs (AMD EPYC).", "Our DFT code, HSE06 single point with band energies, 2 runs (8 atoms, 80 k-points): 1.7 min (bands at 5 k-points) and 2.6 min (bands at 2 k-points) on 16 vCPUs (Intel Xeon).", "Our DFT code, HSE06 single point (8 atoms, 80 k-points): 80 s on 16 vCPUs (Intel Xeon).", "Our DFT code, r²SCAN single point with band energies (8 atoms, 5×5×5 k-mesh, bands at 4 k-points): 12 s on 4 vCPUs (AMD EPYC).", "Our DFT code, r²SCAN DFPT permittivity and Born charges with their ground state (8 atoms, 48 k-points): 3.1 min on 16 vCPUs (Intel Xeon).", "Our DFT code, r²SCAN DFPT Γ-point phonons with their ground state (8 atoms, 48 k-points): 11 min on 16 vCPUs (Intel Xeon).", "pydefect, finite-size charge corrections, 8 runs: 2 to 3 s each on 4 vCPUs (AMD EPYC), summing to 17 s.", "Its runs, timed or not, include those on the perfect crystal, and the semilocal search for the defect's structures."]}}